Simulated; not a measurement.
{"formula": "NaNiFeF6", "space_group": "P-31c", "property": "band gap", "method": {"name": "HSE06, without phonons or spin–orbit coupling", "program": "dft", "known_error": "In our tests on 44 magnetic insulators of 3d metals, HSE06 missed the measured gap, mostly an edge of absorption, by 0.7 eV on average, and was usually too wide."}, "notes": ["Excitations within a partly filled d shell can absorb light far below this gap.", "The remaining notes are on the crystal's structure and ground state.", "r²SCAN+U can choose the wrong magnetic order, or give one to a crystal that really has none."], "caution": "The crystal's structure or ground state is in some doubt; see the notes after the results.", "structure": {"cell": {"a": 5.208, "c": 9.674}, "sites": [["Na", "2b", 0, 0, 0], ["Ni", "2c", "1/3", "2/3", 0.25], ["Fe", "2d", "2/3", "1/3", 0.25], ["F", "12i", 0.0092, 0.365, 0.6403]], "relaxed_in": "r²SCAN+U (U = 2.4 eV on Ni and 2.5 eV on Fe)", "starting_structure": "a calculated one from the Alexandria database"}, "values": {"band_gap_eV": 4.4, "gap_type": "indirect", "valence_top_at": "L", "conduction_bottom_at": "Γ", "least_direct_gap_eV": 4.44, "least_direct_gap_at": "L", "sizes_of_the_largest_moments_within_atomic_spheres_μB": {"Fe": 4.13, "Ni": 1.76, "F": 0.12}}, "ground_state": {"method": "r²SCAN+U", "program": "dft", "energy_above_hull_meV_per_atom": 14, "band_gap_eV": 3.48, "magnetic_order": "antiferromagnetic", "kind_of_order_is_decided_in_this_method": false}, "notes_on_the_results": {"notes": ["The remaining notes are on the crystal's structure and ground state.", "The magnetic order is undecided, since the lowest states are too close to rank with confidence."]}, "run_times": {"this_property": ["HSE06 single point with band energies (18 atoms, 32 k-points, bands at 3 k-points, spin-polarised): 51 s on 16 vCPUs (AMD EPYC)."]}}